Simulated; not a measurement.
{"formula": "V3O7", "space_group": "I4/mmm", "property": "band gap", "method": {"name": "HSE06, without phonons or spin–orbit coupling", "program": "dft", "known_error": "In our tests HSE06 and r²SCAN disagreed on which magnets are half-metals, as on Co₂MnSi and Co₂FeSi, and we have no test of one spin's gap against measurement."}, "notes": ["HSE06 exaggerates a metal's splitting of the spins, and can make a half-metal of one that really has no such gap, or no moments.", "The calculation keeps the crystal's symmetry, so it could miss a gap that needs orbitals or charges to order, or atoms to pair.", "The remaining notes are on the crystal's structure and ground state.", "r²SCAN+U can choose the wrong magnetic order, or give one to a crystal that really has none.", "A U can give moments to a compound with one d electron that really has none, as it does the metal SrVO₃, and VO₂, whose ions really pair."], "caution": "The crystal's structure or ground state is in some doubt; see the notes after the results.", "values": {"band_gap_eV": 0.0, "gap_of_one_spin_eV": 3.18, "sizes_of_the_largest_moments_within_atomic_spheres_μB": {"V": 0.73, "O": 0.1}}, "structure": {"cell": {"a": 13.966, "c": 3.577}, "sites": [["V", "2a", 0, 0, 0], ["V", "8h", 0.1829, 0.1829, 0], ["V", "8i", 0.3636, 0, 0], ["O", "2b", 0, 0, 0.5], ["O", "8h", 0.0999, 0.0999, 0], ["O", "8h", 0.2938, 0.2938, 0], ["O", "8j", 0.0939, 0.5, 0], ["O", "16l", 0.093, 0.291, 0]], "relaxed_in": "r²SCAN+U (U = 1 eV on V)", "starting_structure": "a calculated one from the Materials Project"}, "ground_state": {"method": "r²SCAN+U", "program": "dft", "energy_above_hull_meV_per_atom": 9, "band_gap_eV": 0.0, "magnetic_order": "ferromagnetic", "kind_of_order_is_decided_in_this_method": false}, "notes_on_the_results": {"notes": ["It is a half-metal in HSE06: the minority spin has a gap of 3.18 eV, with the Fermi level about 2.5 eV above the gap's lower edge.", "In r²SCAN+U it is a half-metal too.", "The remaining notes are on the crystal's structure and ground state.", "Another structure of this formula, one from the Materials Project in space group C2/c, lies 8 meV per atom below the crystal.", "The magnetic order is undecided, since the lowest states are too close to rank with confidence.", "The gap depends on the order: in r²SCAN+U and on the same k-points, another state, with opposed spins and no net moment, has a gap of 0.62 eV.", "The ground state's Fermi level lies about 1.1 eV above a gap of about 0.6 eV, with 3 electrons between them for every 30 atoms.", "The crystal comes out as a metal with its U, which suits insulators: a U favours moments, and an order of charges or orbitals that would open a gap can be missed."]}, "run_times": {"this_property": ["HSE06 single point with band energies (30 atoms, 40 k-points, bands at 5 k-points, spin-polarised): 2.4 min on 16 vCPUs (AMD EPYC).", "HSE06 single point with band energies (30 atoms, 40 k-points, bands at 5 k-points, spin-polarised): 95 s on 32 vCPUs (AMD EPYC).", "PBEsol+U single point, 2 runs (30 atoms, 24 k-points, spin-polarised): 18 to 20 s each on 4 vCPUs (AMD EPYC).", "PBEsol+U search for the lowest filling of the orbitals (30 atoms, 24 k-points, spin-polarised, light settings): 2.0 min on 4 vCPUs (AMD EPYC).", "Together these used 99 vCPU-minutes."]}}